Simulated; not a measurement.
{"material": "A free film of tetragonal (P4₂/nmc) ZrO2 with (001) faces, 6 layers of cations thick, at -3% biaxial strain, bare", "series": ["A free film of tetragonal (P4₂/nmc) ZrO2 with (001) faces, 6 layers of cations thick, bare. What changes is the strain.", "A free film of a compound in the phase tetragonal (P4₂/nmc) with (001) faces, 6 layers of cations thick, at -3% biaxial strain, bare. What changes is the compound.", "A free film of ZrO2 with faces that come from the fluorite cube's {100}, 6 layers of cations thick, at -3% biaxial strain, bare. What changes is the phase and its face."], "method": "Plane-wave PAW DFT in VASP 6.6.1, with static nuclei and a 600 eV cutoff, on a neutral periodic film of Zr12O24 with 14 Å of vacuum and a dipole correction. It was cut from the crystal's r²SCAN+rVV10 structure (indexed on a cell of 3.595, 3.595 and 5.204 Å at 90.0°, 90.0° and 90.0°), with a face of 4.931 × 4.931 Å at 90.0°. Energies are on a 2×2 k-mesh that is shifted off Γ. Levels are on a 2×2 one with Γ, which can miss a band's edge, and so are HSE06's energies, as differences from r²SCAN+rVV10's. One-shot HSE06 is HSE06's energy and levels on r²SCAN+rVV10's orbitals, without self-consistency. There is no vibrational energy, substrate or electrode. The learned potential PET-MAD, with an electrostatic term of ours, relaxed 170 arrangements of a face on 1 cut between the layers of cations, with the inside held, and then 10 whole films. It also relaxed 8 starts made from the forms that like films take at another thickness or strain, in a smaller cell or in a like compound. With steps from PET-MAD, r²SCAN+rVV10 relaxed 1 structure. No larger cell was searched, and no other phase unless this film or a like one fell into it. Every atom was free, with no symmetry. The other functionals' values are single points on that structure and on its crystal's. By our own marks, a film keeps its phase if at most a twentieth of its middle layers' bonds break, as few are new, and as vectors they lie within 0.3 Å of the crystal's on average, and keep 40% of the differences between their lengths. A bond that moves by over 1.2 Å counts as broken.", "known_errors": ["r²SCAN+rVV10's bare surface energies, as means over Wulff shapes, against 17 measured on oxides, nearly all by calorimetry on powders: 28% off on average (our mark is 25%), and 7 are too large in size; the changes between them are 79% off (mark 50%), and 37 of 49 go the right way. This missed our marks. The measurements disagree too: monoclinic ZrO2 has 3.45 J/m² by its heat of solution (Radha et al., 2009), and 1.93 by that of adsorbing water (Drazin and Castro, 2015).", "r²SCAN+rVV10's shifts of the outer atoms, against 18 from diffraction on TiO2, Al2O3, MgO and ZnO: 64% off on average (our mark is 40%), and 12 are too large in size; 16 of 18 have the right sign. This missed our marks.", "The crystals' ionisation energies in HSE06, one-shot or self-consistent, against 9 from photoemission on oxides and GaN: 7% off on average (our mark is 10%), and 3 are too large in size; the changes between them are 71% off (mark 50%), and 24 of 27 go the right way. This missed our marks.", "A search with twice the effort, from another seed, found a lower form, by over 0.02 J/m², in 0 of 40 bare films that keep their phase. The largest gain was 0.00 J/m², or 0% of their mean surface energy.", "The records give the forms so found, but a film with no such start may have missed as much.", "In PBEsol, Quantum ESPRESSO's energies for each area differ from VASP's by 1.1% on average, in 82 of our bare films.", "On average over the 319 of our bare ZrO2 films that had both, one-shot HSE06 differs from self-consistent HSE06 by 0.2% in the energy for each area, +0.05 eV (+0.6%) in the ionisation energy and +0.12 eV (+2.4%) in the gap."], "thickness_at_the_crystal's_density_nm": 1.59, "r²SCAN+rVV10_phase": "Of the 48 bonds that its middle has as cut, it has broken 0, and it has made 0 new. As vectors they lie 0.04 Å from the crystal's, and have 115% of the differences between their lengths. The coordination there is 6.3. So it keeps its phase.", "energies": {"about": "The film's energy over that of its crystal under the same strain, for the area of its two faces, so it's their mean.", "surface_energy_J_per_m2": {"r²SCAN+rVV10": 1.578, "r²SCAN": 1.296, "PBEsol": 1.282, "LDA": 1.629, "one-shot HSE06": 1.193, "HSE06": 1.196, "spread_as_percent_of_the_main_value": 28}, "the_compound's_usual_phase": "monoclinic (P2₁/c)", "the_film's_energy_over_that_phase's_crystal_meV_per_cation": {"r²SCAN+rVV10": 576.5, "r²SCAN": 537.5, "PBEsol": 495.0, "LDA": 510.6, "one-shot HSE06": 500.1, "HSE06": 500.0}, "its_own_crystal's_part_of_that_meV_per_cation": {"r²SCAN+rVV10": 177.3, "r²SCAN": 209.7, "PBEsol": 170.9, "LDA": 98.4, "one-shot HSE06": 198.2, "HSE06": 197.4}}, "r²SCAN+rVV10_stress": {"about": "The film's stress beyond its crystal's, as the mean of its two faces. It's positive where a face would shrink, and x is along the cell's first axis.", "surface_stress_N_per_m": {"xx": 3.7, "yy": 3.71, "xy": -5.64}, "the_crystal's_own_GPa": {"xx": -19.19, "yy": -19.19, "xy": 0.05}}, "levels_eV": {"the_top's_vacuum_over_the_bottom's": {"r²SCAN+rVV10": 0.0, "r²SCAN": 0.0, "PBEsol": 0.0, "LDA": 0.0, "HSE06": 0.0}, "about_the_edges": "Against the vacuum beside each face. The film's own edges are its last filled and first empty levels, wherever in the film they lie. The crystal's edges are those of the bulk, placed by the mean potential at the middle layers' cations, so they leave out surface states and confinement.", "the_film's_own_edges": {"r²SCAN+rVV10": {"top": {"ionisation_energy": 7.99, "electron_affinity": 3.76}, "bottom": {"ionisation_energy": 7.98, "electron_affinity": 3.75}, "gap": 4.23}, "one-shot HSE06": {"top": {"ionisation_energy": 8.76, "electron_affinity": 3.31}, "bottom": {"ionisation_energy": 8.76, "electron_affinity": 3.31}, "gap": 5.45}, "HSE06": {"top": {"ionisation_energy": 8.74, "electron_affinity": 3.39}, "bottom": {"ionisation_energy": 8.73, "electron_affinity": 3.39}, "gap": 5.35}}, "the_crystal's_edges": {"r²SCAN+rVV10": {"top": {"ionisation_energy": 8.12, "electron_affinity": 3.35}, "bottom": {"ionisation_energy": 8.12, "electron_affinity": 3.35}, "gap": 4.78}, "one-shot HSE06": {"top": {"ionisation_energy": 8.85, "electron_affinity": 2.83}, "bottom": {"ionisation_energy": 8.84, "electron_affinity": 2.83}, "gap": 6.01}, "HSE06": {"top": {"ionisation_energy": 8.86, "electron_affinity": 2.93}, "bottom": {"ionisation_energy": 8.86, "electron_affinity": 2.93}, "gap": 5.93}}}, "r²SCAN+rVV10_structure": {"about": "Coordinations are Hoppe's effective ones, with their weighted bond lengths. An anion's charge is Bader's, with its hydrogens'. A face's anions are those down to 1.2 Å under its outer layer of cations.", "space_group_within_0.05_A": "Pmmn", "its_cut_leaves_two_like_faces": true, "the_crystal": {"coordination": 6.7, "bond_A": 2.125, "bader_charge_e": 2.68, "anions": ["8 O on 4 cations at 2.20 Å, -1.34 e"]}, "layers_of_cations_from_the_top": {"coordination": [4.6, 5.9, 6.3, 6.3, 5.9, 4.6], "bond_A": [2.032, 2.092, 2.11, 2.11, 2.092, 2.031], "bader_charge_e": [2.59, 2.66, 2.67, 2.67, 2.66, 2.59]}, "spacings_between_them_A": [2.694, 2.666, 2.658, 2.666, 2.695], "their_changes_from_the_crystal's_percent": [2.0, 0.9, 0.6, 0.9, 2.0], "each_face's_anions_and_any_foreign_ones_inside": {"top": ["2 O on 2 cations at 2.00 Å, -1.26 e", "2 O on 4 cations at 2.22 Å, -1.33 e"], "bottom": ["2 O on 2 cations at 2.00 Å, -1.26 e", "2 O on 4 cations at 2.22 Å, -1.33 e"]}, "cell_A": [[4.931, 0.0, 0.0], [0.0, 4.931, 0.0], [0.0, 0.0, 29.4]], "fractional_positions": {"O": "0.7456 0.2509 0.7611; 0.2456 0.7509 0.7611; 0.7455 0.7514 0.6939; 0.2455 0.2514 0.6939; 0.2454 0.7514 0.6704; 0.7455 0.2514 0.6704; 0.2458 0.2508 0.6006; 0.7458 0.7508 0.6006; 0.7458 0.2508 0.5807; 0.2458 0.7508 0.5807; 0.2457 0.2505 0.5095; 0.7457 0.7505 0.5095; 0.7457 0.2505 0.4905; 0.2457 0.7505 0.4905; 0.2458 0.2504 0.4193; 0.7458 0.7504 0.4193; 0.2458 0.7504 0.3994; 0.7458 0.2504 0.3994; 0.2458 0.2508 0.3296; 0.7458 0.7508 0.3296; 0.7458 0.2508 0.3061; 0.2458 0.7508 0.3061; 0.7459 0.7505 0.2389; 0.2459 0.2505 0.2389", "Zr": "0.4959 0.5010 0.7275; 0.9959 0.0010 0.7275; 0.4960 0.0009 0.6359; 0.9960 0.5009 0.6359; 0.4957 0.5005 0.5452; 0.9957 0.0006 0.5452; 0.4959 0.0003 0.4548; 0.9959 0.5003 0.4548; 0.4961 0.5006 0.3641; 0.9961 0.0006 0.3641; 0.4961 0.0006 0.2725; 0.9961 0.5006 0.2725"}}, "run_times": ["a crystal's r²SCAN+rVV10 relaxation in VASP, with steps from PET-MAD, 2 runs (12 atoms): 274 to 305 s each on 16 vCPUs (AMD EPYC).", "a crystal's r²SCAN+rVV10 relaxation in VASP, with steps from PET-MAD (12 atoms): 361 s on 8 vCPUs (AMD EPYC).", "a search of the faces with the learned potential PET-MAD, 2 runs (36 atoms): 109 to 142 s each on 16 vCPUs (AMD EPYC).", "a film's r²SCAN+rVV10 relaxation in VASP, with steps from PET-MAD (36 atoms): 777 s on 16 vCPUs (AMD EPYC).", "relaxations with the learned potential PET-MAD, 2 runs (36 atoms): 42 to 46 s each on 8 vCPUs (AMD EPYC, Intel Xeon).", "a film's single points in VASP, in r²SCAN+rVV10, r²SCAN, PBEsol and the LDA, with Bader's charges by critic2 (36 atoms): 957 s on 16 vCPUs (AMD EPYC).", "a film's one-shot HSE06 single point in VASP, after one in r²SCAN+rVV10 (36 atoms): 328 s on 16 vCPUs (AMD EPYC).", "a film's HSE06 single point in VASP, after one in r²SCAN+rVV10 (36 atoms): 1,861 s on 32 vCPUs (Intel Xeon).", "a crystal's single points in VASP, in r²SCAN+rVV10, r²SCAN, PBEsol and the LDA, with Bader's charges by critic2, 2 runs (12 atoms): 151 to 153 s each on 8 vCPUs (AMD EPYC).", "a crystal's one-shot HSE06 single point in VASP, after one in r²SCAN+rVV10, 4 runs (12 atoms): 97 to 197 s each on 8 vCPUs (AMD EPYC).", "a crystal's HSE06 single point in VASP, after one in r²SCAN+rVV10, 2 runs (12 atoms): 649 to 714 s each on 16 vCPUs (AMD EPYC).", "a crystal's single points in VASP, in r²SCAN+rVV10, r²SCAN, PBEsol and the LDA, with Bader's charges by critic2, 2 runs (12 atoms): 155 to 179 s each on 16 vCPUs (AMD EPYC).", "a crystal's HSE06 single point in VASP, after one in r²SCAN+rVV10, 2 runs (12 atoms): 952 to 1,148 s each on 32 vCPUs (AMD EPYC)."]}